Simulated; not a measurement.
{"formula": "Cs3Rh2O4", "space_group": "Cmcm", "property": "band gap", "method": {"name": "HSE06, without phonons or spin–orbit coupling", "program": "dft", "known_error": "In our one test on a magnet of a 4d or 5d metal HSE06's gap was about 2 eV wider than the measured one, and in 44 magnetic insulators of 3d metals it missed by 0.7 eV on average."}, "notes": ["The least direct gap is taken within one spin.", "An atomic sphere holds only a third to three quarters of a 4d or 5d ion's spin.", "Coordinates of k are in the reciprocal axes of the conventional cell.", "The remaining notes are on the crystal's structure and ground state.", "r²SCAN can choose the wrong magnetic order, or give one to a crystal that really has none."], "caution": "Some of these results are doubtful; see the notes after them.", "structure": {"cell": {"a": 6.565, "b": 10.421, "c": 11.266}, "sites": [["Cs", "4c", 0, 0.1211, 0.25], ["Cs", "8f", 0, 0.196, 0.5806], ["Rh", "8f", 0, 0.4581, 0.1287], ["O", "8e", 0.3027, 0, 0], ["O", "8g", 0.1989, 0.3996, 0.25]], "relaxed_in": "r²SCAN", "starting_structure": "a guess, made by putting other elements into another crystal's structure, and relaxing or resizing it with learned potentials"}, "values": {"band_gap_eV": 1.36, "gap_type": "indirect", "valence_top_at": "Γ", "conduction_bottom_at": "zone-boundary point k = (0, 1, 0)", "least_direct_gap_eV": 1.47, "least_direct_gap_at": "Γ", "sizes_of_the_largest_moments_within_atomic_spheres_μB": {"Rh": 0.9, "O": 0.23}}, "ground_state": {"method": "r²SCAN", "program": "dft", "energy_above_hull_meV_per_atom": 5, "band_gap_eV": 0.31, "magnetic_order": "ferromagnetic", "kind_of_order_is_decided_in_this_method": false}, "notes_on_the_results": {"notes": ["Both edges belong to the minority spin.", "HSE06's state is the lower of two that were found with the d or f orbitals filled differently, by 1 meV per atom.", "HSE06 can hold up moments and open a false gap in a compound of a 4d or 5d metal that is really a metal, as many ruthenates and molybdates are.", "The remaining notes are on the crystal's structure and ground state.", "The magnetic order is undecided, since the lowest states are too close to rank with confidence.", "The ground state leaves out spin–orbit coupling, which is strong on Rh, and can change or remove the moments, and with them the order and any gap."]}, "run_times": {"this_property": ["HSE06 single point with band energies, 2 runs (18 atoms, 24 k-points, bands at 4 k-points, spin-polarised): 79 to 88 s each on 16 vCPUs.", "PBEsol+U single point, 3 runs (18 atoms, 12 k-points, spin-polarised): 19 to 22 s each on 4 vCPUs (Intel Xeon), summing to 63 s.", "PBEsol+U search for the lowest filling of the orbitals (18 atoms, 12 k-points, spin-polarised, light settings): 7.2 min on 4 vCPUs (Intel Xeon).", "PBEsol+U single point, 2 runs (18 atoms, 12 k-points, spin-polarised): 1.7 to 1.9 min each on 4 vCPUs (Intel Xeon).", "Together these used 92 vCPU-minutes."]}}